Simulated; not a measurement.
{"series": "On fluorinated α-Al₂O₃(0001), with 15.3 F per nm², a reagent hands one Cl to one Al atom that has 2 already, and leaves with one of the surface's halogen atoms", "what_changes": "the reagent", "about": "These values are gathered from the members' own records, and the series may have further members that aren't given here. A pair of members is compared in the methods that have both. The methods disagree on it if two put it in opposite orders, each by more than any stated margin, and it's otherwise too close to tell if one is within that margin. Signs are counted likewise. A percentage is null where the mean size is within the margin. Agreement between methods doesn't show that they're right.", "quantities": [{"quantity": "the barrier from the lowest earlier minimum on the surface to the saddle, in eV", "methods_and_checks": ["A model of a step in thermal atomic layer etching. Materials and reagents are varied systematically, so this pair needn't be a known or workable etch. A star marks what is bound to the surface. Each gas is the one written molecule, though some would condense or form dimers, as those of Al and Ga do strongly. Plane-wave PAW DFT on slabs in the DFT code, with no zero-point terms. A learned potential proposed the structures, r²SCAN+rVV10 converged them, and any other method is a single point on those. This sort missed our check against the temperatures at which chlorosilanes begin to exchange Cl for F on fluoride powders, which tests only an order. Over 14 cases, the path's highest point over the free reagent in r²SCAN+rVV10 put 16 of 22 like pairs (73%) in the measured order, where the mark was 75% and chance gives 50%. No other reagent or sort of surface was tested. Si(CH₃)₄, which doesn't react, lay above SiCl₄ on 5 of the 5 fluorides that have both values, where the mark was 5 of 6. No single step's measured barrier was found. RPBE has no dispersion term, so can put a state that dispersion binds, as it does a large adsorbed molecule, far too high. The methods' agreement is therefore also counted without it. A search with twice the effort and another seed led DFT to a highest saddle or a product over 0.1 eV lower in 8 of 28 repeated cases (by up to 1.19 eV), and to another sort of outcome in 3. On bare oxides alone, it found a lower one in 4 of 7. "], "members": [{"member": "AlCl(CH₃)₂", "note": "F* + AlCl(CH₃)₂ → Cl* + AlF(CH₃)₂. Al goes to a bridging F of the same Al atom. The path also pulls the metal atom from its site. In r²SCAN+rVV10 this path's own products lie 0.7 eV above the saddle. In r²SCAN+rVV10 another proposed path, which wasn't followed, has a saddle 0.4 eV lower. The forms with several ligands are from one search alone. Its own record lists a doubt.", "r²SCAN+rVV10": 1.53, "HSE06-D3(BJ)": 1.62, "rev-vdW-DF2": 1.51, "RPBE": 1.79, "ωB97M-V": 1.5}, {"member": "BCl₃", "note": "F* + BCl₃ → Cl* + BFCl₂. B goes to a bridging F of the same Al atom. The path also pulls the metal atom from its site. In r²SCAN+rVV10 another proposed path, which wasn't followed, has a saddle 0.3 eV lower. The forms with several ligands are from one search alone. Its own record lists a doubt.", "r²SCAN+rVV10": 2.07, "HSE06-D3(BJ)": 2.13, "rev-vdW-DF2": 1.76, "RPBE": 1.4, "ωB97M-V": 2.11}, {"member": "SiCl₄", "note": "F* + SiCl₄ → Cl* + SiFCl₃. Si goes to a bridging F that isn't bonded to that Al atom. The path also pulls the metal atom from its site. No path was converged up to one of its minima, so a higher saddle may lie there. The forms with several ligands are from one search alone. Its path ends far above the lowest product."}, {"member": "TiCl₄", "note": "F* + TiCl₄ → Cl* + TiFCl₃. Ti goes to a bridging F of the same Al atom. The path also pulls the metal atom from its site. In r²SCAN+rVV10 this path's own products lie 0.7 eV above the saddle. No path was converged up to one of its minima, so a higher saddle may lie there. The forms with several ligands are from one search alone. Its path's highest saddle is another motion's."}], "agreement": {"margin": 0.03, "all methods but RPBE": {"on_each_member's_sign": {"agree": 2, "disagree": 0}, "on_each_pair's_order": {"agree": 1, "disagree": 0}}, "all methods": {"on_each_member's_sign": {"agree": 2, "disagree": 0}, "on_each_pair's_order": {"agree": 0, "disagree": 1}}, "HSE06-D3(BJ) against r²SCAN+rVV10": {"on_each_member's_sign": {"agree": 2, "disagree": 0}, "on_each_pair's_order": {"agree": 1, "disagree": 0}, "mean_difference": 0.075, "mean_absolute_difference_as_percent_of_the_mean_size": 4.2, "mean_absolute_difference_in_changes_between_members_as_percent_of_their_mean_size": 5.6}, "rev-vdW-DF2 against r²SCAN+rVV10": {"on_each_member's_sign": {"agree": 2, "disagree": 0}, "on_each_pair's_order": {"agree": 1, "disagree": 0}, "mean_difference": -0.165, "mean_absolute_difference_as_percent_of_the_mean_size": 9.2, "mean_absolute_difference_in_changes_between_members_as_percent_of_their_mean_size": 53.7}, "ωB97M-V against r²SCAN+rVV10": {"on_each_member's_sign": {"agree": 2, "disagree": 0}, "on_each_pair's_order": {"agree": 1, "disagree": 0}, "mean_difference": 0.005, "mean_absolute_difference_as_percent_of_the_mean_size": 1.9, "mean_absolute_difference_in_changes_between_members_as_percent_of_their_mean_size": 13.0}, "RPBE against r²SCAN+rVV10": {"on_each_member's_sign": {"agree": 2, "disagree": 0}, "on_each_pair's_order": {"agree": 0, "disagree": 1}, "mean_difference": -0.205, "mean_absolute_difference_as_percent_of_the_mean_size": 25.8, "mean_absolute_difference_in_changes_between_members_as_percent_of_their_mean_size": 172.2}}}, {"quantity": "the saddle's energy from the gas, in eV", "methods_and_checks": ["A model of a step in thermal atomic layer etching. Materials and reagents are varied systematically, so this pair needn't be a known or workable etch. A star marks what is bound to the surface. Each gas is the one written molecule, though some would condense or form dimers, as those of Al and Ga do strongly. Plane-wave PAW DFT on slabs in the DFT code, with no zero-point terms. A learned potential proposed the structures, r²SCAN+rVV10 converged them, and any other method is a single point on those. This sort missed our check against the temperatures at which chlorosilanes begin to exchange Cl for F on fluoride powders, which tests only an order. Over 14 cases, the path's highest point over the free reagent in r²SCAN+rVV10 put 16 of 22 like pairs (73%) in the measured order, where the mark was 75% and chance gives 50%. No other reagent or sort of surface was tested. Si(CH₃)₄, which doesn't react, lay above SiCl₄ on 5 of the 5 fluorides that have both values, where the mark was 5 of 6. No single step's measured barrier was found. RPBE has no dispersion term, so can put a state that dispersion binds, as it does a large adsorbed molecule, far too high. The methods' agreement is therefore also counted without it. A search with twice the effort and another seed led DFT to a highest saddle or a product over 0.1 eV lower in 8 of 28 repeated cases (by up to 1.19 eV), and to another sort of outcome in 3. On bare oxides alone, it found a lower one in 4 of 7. "], "members": [{"member": "AlCl(CH₃)₂", "note": "F* + AlCl(CH₃)₂ → Cl* + AlF(CH₃)₂. Al goes to a bridging F of the same Al atom. The path also pulls the metal atom from its site. In r²SCAN+rVV10 this path's own products lie 0.7 eV above the saddle. In r²SCAN+rVV10 another proposed path, which wasn't followed, has a saddle 0.4 eV lower. The forms with several ligands are from one search alone. Its own record lists a doubt.", "r²SCAN+rVV10": 1.12, "HSE06-D3(BJ)": 1.1, "rev-vdW-DF2": 1.16, "RPBE": 2.04, "ωB97M-V": 1.06}, {"member": "BCl₃", "note": "F* + BCl₃ → Cl* + BFCl₂. B goes to a bridging F of the same Al atom. The path also pulls the metal atom from its site. In r²SCAN+rVV10 another proposed path, which wasn't followed, has a saddle 0.3 eV lower. The forms with several ligands are from one search alone. Its own record lists a doubt.", "r²SCAN+rVV10": 1.74, "HSE06-D3(BJ)": 1.71, "rev-vdW-DF2": 1.48, "RPBE": 1.6, "ωB97M-V": 1.75}, {"member": "SiCl₄", "note": "F* + SiCl₄ → Cl* + SiFCl₃. Si goes to a bridging F that isn't bonded to that Al atom. The path also pulls the metal atom from its site. No path was converged up to one of its minima, so a higher saddle may lie there. The forms with several ligands are from one search alone. Its path ends far above the lowest product."}, {"member": "TiCl₄", "note": "F* + TiCl₄ → Cl* + TiFCl₃. Ti goes to a bridging F of the same Al atom. The path also pulls the metal atom from its site. In r²SCAN+rVV10 this path's own products lie 0.7 eV above the saddle. No path was converged up to one of its minima, so a higher saddle may lie there. The forms with several ligands are from one search alone. Its path's highest saddle is another motion's."}], "agreement": {"margin": 0.03, "all methods but RPBE": {"on_each_member's_sign": {"agree": 2, "disagree": 0}, "on_each_pair's_order": {"agree": 1, "disagree": 0}}, "all methods": {"on_each_member's_sign": {"agree": 2, "disagree": 0}, "on_each_pair's_order": {"agree": 0, "disagree": 1}}, "HSE06-D3(BJ) against r²SCAN+rVV10": {"on_each_member's_sign": {"agree": 2, "disagree": 0}, "on_each_pair's_order": {"agree": 1, "disagree": 0}, "mean_difference": -0.025, "mean_absolute_difference_as_percent_of_the_mean_size": 1.7, "mean_absolute_difference_in_changes_between_members_as_percent_of_their_mean_size": 1.6}, "rev-vdW-DF2 against r²SCAN+rVV10": {"on_each_member's_sign": {"agree": 2, "disagree": 0}, "on_each_pair's_order": {"agree": 1, "disagree": 0}, "mean_difference": -0.11, "mean_absolute_difference_as_percent_of_the_mean_size": 10.5, "mean_absolute_difference_in_changes_between_members_as_percent_of_their_mean_size": 48.4}, "ωB97M-V against r²SCAN+rVV10": {"on_each_member's_sign": {"agree": 2, "disagree": 0}, "on_each_pair's_order": {"agree": 1, "disagree": 0}, "mean_difference": -0.025, "mean_absolute_difference_as_percent_of_the_mean_size": 2.4, "mean_absolute_difference_in_changes_between_members_as_percent_of_their_mean_size": 11.3}, "RPBE against r²SCAN+rVV10": {"on_each_member's_sign": {"agree": 2, "disagree": 0}, "on_each_pair's_order": {"agree": 0, "disagree": 1}, "mean_difference": 0.39, "mean_absolute_difference_as_percent_of_the_mean_size": 37.1, "mean_absolute_difference_in_changes_between_members_as_percent_of_their_mean_size": 171.0}}}, {"quantity": "the adsorption energy, in eV", "methods_and_checks": ["A model of a step in thermal atomic layer etching. Materials and reagents are varied systematically, so this pair needn't be a known or workable etch. A star marks what is bound to the surface. Each gas is the one written molecule, though some would condense or form dimers, as those of Al and Ga do strongly. Plane-wave PAW DFT on slabs in the DFT code, with no zero-point terms. A learned potential proposed the structures, r²SCAN+rVV10 converged them, and any other method is a single point on those. This sort missed our check against the temperatures at which chlorosilanes begin to exchange Cl for F on fluoride powders, which tests only an order. Over 14 cases, the path's highest point over the free reagent in r²SCAN+rVV10 put 16 of 22 like pairs (73%) in the measured order, where the mark was 75% and chance gives 50%. No other reagent or sort of surface was tested. Si(CH₃)₄, which doesn't react, lay above SiCl₄ on 5 of the 5 fluorides that have both values, where the mark was 5 of 6. No single step's measured barrier was found. RPBE has no dispersion term, so can put a state that dispersion binds, as it does a large adsorbed molecule, far too high. The methods' agreement is therefore also counted without it. A search with twice the effort and another seed led DFT to a highest saddle or a product over 0.1 eV lower in 8 of 28 repeated cases (by up to 1.19 eV), and to another sort of outcome in 3. On bare oxides alone, it found a lower one in 4 of 7. "], "members": [{"member": "AlCl(CH₃)₂", "note": "F* + AlCl(CH₃)₂ → Cl* + AlF(CH₃)₂. The forms with several ligands are from one search alone. Its own record lists a doubt.", "r²SCAN+rVV10": -0.41, "HSE06-D3(BJ)": -0.52, "rev-vdW-DF2": -0.36, "RPBE": 0.25, "ωB97M-V": -0.45}, {"member": "BCl₃", "note": "F* + BCl₃ → Cl* + BFCl₂. The forms with several ligands are from one search alone. Its own record lists a doubt.", "r²SCAN+rVV10": -0.33, "HSE06-D3(BJ)": -0.42, "rev-vdW-DF2": -0.29, "RPBE": 0.2, "ωB97M-V": -0.36}, {"member": "SiCl₄", "note": "F* + SiCl₄ → Cl* + SiFCl₃. The forms with several ligands are from one search alone. Its own record lists a doubt.", "r²SCAN+rVV10": -0.35, "HSE06-D3(BJ)": -0.48, "rev-vdW-DF2": -0.31, "RPBE": 0.2, "ωB97M-V": -0.38}, {"member": "TiCl₄", "note": "F* + TiCl₄ → Cl* + TiFCl₃. The forms with several ligands are from one search alone. Its own record lists a doubt.", "r²SCAN+rVV10": -0.36, "HSE06-D3(BJ)": -0.53, "rev-vdW-DF2": -0.31, "RPBE": 0.23, "ωB97M-V": -0.4}], "agreement": {"margin": 0.03, "all methods but RPBE": {"on_each_member's_sign": {"agree": 4, "disagree": 0}, "on_each_pair's_order": {"agree": 2, "disagree": 0, "too_close_to_tell": 4}}, "all methods": {"on_each_member's_sign": {"agree": 0, "disagree": 4}, "on_each_pair's_order": {"agree": 0, "disagree": 2, "too_close_to_tell": 4}}, "HSE06-D3(BJ) against r²SCAN+rVV10": {"on_each_member's_sign": {"agree": 4, "disagree": 0}, "on_each_pair's_order": {"agree": 2, "disagree": 0, "too_close_to_tell": 4}, "mean_difference": -0.125, "mean_absolute_difference_as_percent_of_the_mean_size": 34.5, "mean_absolute_difference_in_changes_between_members_as_percent_of_their_mean_size": 104.0}, "rev-vdW-DF2 against r²SCAN+rVV10": {"on_each_member's_sign": {"agree": 4, "disagree": 0}, "on_each_pair's_order": {"agree": 3, "disagree": 0, "too_close_to_tell": 3}, "mean_difference": 0.045, "mean_absolute_difference_as_percent_of_the_mean_size": 12.4, "mean_absolute_difference_in_changes_between_members_as_percent_of_their_mean_size": 16.0}, "ωB97M-V against r²SCAN+rVV10": {"on_each_member's_sign": {"agree": 4, "disagree": 0}, "on_each_pair's_order": {"agree": 3, "disagree": 0, "too_close_to_tell": 3}, "mean_difference": -0.035, "mean_absolute_difference_as_percent_of_the_mean_size": 9.7, "mean_absolute_difference_in_changes_between_members_as_percent_of_their_mean_size": 16.0}, "RPBE against r²SCAN+rVV10": {"on_each_member's_sign": {"agree": 0, "disagree": 4}, "on_each_pair's_order": {"agree": 0, "disagree": 2, "too_close_to_tell": 4}, "mean_difference": 0.583, "mean_absolute_difference_as_percent_of_the_mean_size": 160.7, "mean_absolute_difference_in_changes_between_members_as_percent_of_their_mean_size": 172.0}}}, {"quantity": "the reaction energy, in eV", "methods_and_checks": ["A model of a step in thermal atomic layer etching. Materials and reagents are varied systematically, so this pair needn't be a known or workable etch. A star marks what is bound to the surface. Each gas is the one written molecule, though some would condense or form dimers, as those of Al and Ga do strongly. Plane-wave PAW DFT on slabs in the DFT code, with no zero-point terms. A learned potential proposed the structures, r²SCAN+rVV10 converged them, and any other method is a single point on those. This sort missed our check against the temperatures at which chlorosilanes begin to exchange Cl for F on fluoride powders, which tests only an order. Over 14 cases, the path's highest point over the free reagent in r²SCAN+rVV10 put 16 of 22 like pairs (73%) in the measured order, where the mark was 75% and chance gives 50%. No other reagent or sort of surface was tested. Si(CH₃)₄, which doesn't react, lay above SiCl₄ on 5 of the 5 fluorides that have both values, where the mark was 5 of 6. No single step's measured barrier was found. RPBE has no dispersion term, so can put a state that dispersion binds, as it does a large adsorbed molecule, far too high. The methods' agreement is therefore also counted without it. A search with twice the effort and another seed led DFT to a highest saddle or a product over 0.1 eV lower in 8 of 28 repeated cases (by up to 1.19 eV), and to another sort of outcome in 3. On bare oxides alone, it found a lower one in 4 of 7. "], "members": [{"member": "AlCl(CH₃)₂", "note": "F* + AlCl(CH₃)₂ → Cl* + AlF(CH₃)₂. The forms with several ligands are from one search alone. The surface after is in the lowest form that was found with the ligand on that atom, and not the path's own. r²SCAN+rVV10 chose that product, and in RPBE the path's own is lower. Its own record lists a doubt.", "r²SCAN+rVV10": 1.22, "rev-vdW-DF2": 1.11, "RPBE": 1.38, "HSE06-D3(BJ)": 1.05, "ωB97M-V": 1.12}, {"member": "BCl₃", "note": "F* + BCl₃ → Cl* + BFCl₂. The forms with several ligands are from one search alone. The surface after is in the lowest form that was found with the ligand on that atom, and not the path's own. r²SCAN+rVV10 chose that product, and in RPBE the path's own is lower. Its own record lists a doubt.", "r²SCAN+rVV10": 0.83, "rev-vdW-DF2": 0.8, "RPBE": 1.05, "HSE06-D3(BJ)": 0.66, "ωB97M-V": 0.72}, {"member": "SiCl₄", "note": "F* + SiCl₄ → Cl* + SiFCl₃. The forms with several ligands are from one search alone. The surface after is in the lowest form that was found with the ligand on that atom, and not the path's own. r²SCAN+rVV10 chose that product, and in RPBE the path's own is lower. Its own record lists a doubt.", "r²SCAN+rVV10": 0.89, "rev-vdW-DF2": 0.87, "RPBE": 1.13, "HSE06-D3(BJ)": 0.76, "ωB97M-V": 0.81}, {"member": "TiCl₄", "note": "F* + TiCl₄ → Cl* + TiFCl₃. The forms with several ligands are from one search alone. The surface after is in the lowest form that was found with the ligand on that atom, and not the path's own. r²SCAN+rVV10 chose that product, and in RPBE the path's own is lower. Its own record lists a doubt.", "r²SCAN+rVV10": 1.22, "rev-vdW-DF2": 1.15, "RPBE": 1.34, "HSE06-D3(BJ)": 1.06, "ωB97M-V": 1.09}], "agreement": {"margin": 0.03, "all methods but RPBE": {"on_each_member's_sign": {"agree": 4, "disagree": 0}, "on_each_pair's_order": {"agree": 5, "disagree": 0, "too_close_to_tell": 1}}, "all methods": {"on_each_member's_sign": {"agree": 4, "disagree": 0}, "on_each_pair's_order": {"agree": 5, "disagree": 1}}, "rev-vdW-DF2 against r²SCAN+rVV10": {"on_each_member's_sign": {"agree": 4, "disagree": 0}, "on_each_pair's_order": {"agree": 5, "disagree": 0, "too_close_to_tell": 1}, "mean_difference": -0.0575, "mean_absolute_difference_as_percent_of_the_mean_size": 5.5, "mean_absolute_difference_in_changes_between_members_as_percent_of_their_mean_size": 20.7}, "HSE06-D3(BJ) against r²SCAN+rVV10": {"on_each_member's_sign": {"agree": 4, "disagree": 0}, "on_each_pair's_order": {"agree": 5, "disagree": 0, "too_close_to_tell": 1}, "mean_difference": -0.157, "mean_absolute_difference_as_percent_of_the_mean_size": 15.1, "mean_absolute_difference_in_changes_between_members_as_percent_of_their_mean_size": 8.7}, "ωB97M-V against r²SCAN+rVV10": {"on_each_member's_sign": {"agree": 4, "disagree": 0}, "on_each_pair's_order": {"agree": 5, "disagree": 0, "too_close_to_tell": 1}, "mean_difference": -0.105, "mean_absolute_difference_as_percent_of_the_mean_size": 10.1, "mean_absolute_difference_in_changes_between_members_as_percent_of_their_mean_size": 10.7}, "RPBE against r²SCAN+rVV10": {"on_each_member's_sign": {"agree": 4, "disagree": 0}, "on_each_pair's_order": {"agree": 5, "disagree": 0, "too_close_to_tell": 1}, "mean_difference": 0.185, "mean_absolute_difference_as_percent_of_the_mean_size": 17.8, "mean_absolute_difference_in_changes_between_members_as_percent_of_their_mean_size": 28.0}}}]}